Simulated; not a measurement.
{"formula": "Fe3(HPO4)4·4H2O", "space_group": "P2_1/c", "property": "band gap", "method": {"name": "HSE06, without phonons or spin–orbit coupling", "program": "dft", "known_error": "In our tests on 44 magnetic insulators of 3d metals, HSE06 missed the measured gap, mostly an edge of absorption, by 0.7 eV on average, and was usually too wide."}, "notes": ["Whether the gap is direct is judged in the zone of the magnetic cell, which is twice as large as the crystal's primitive cell and folds its bands.", "The remaining notes are on the crystal's structure and ground state.", "r²SCAN+U can choose the wrong magnetic order, or give one to a crystal that really has none."], "structure": {"cell": {"a": 5.122, "b": 16.538, "c": 9.945, "beta": 119.31}, "sites": [["Fe", "2a", 0, 0, 0], ["Fe", "4e", 0.1078, 0.1989, 0.3811], ["H", "4e", -0.0131, 0.6162, 0.6711], ["H", "4e", 0.1302, 0.0483, 0.7603], ["H", "4e", 0.3128, 0.4656, 1.0285], ["H", "4e", 0.3196, 0.2043, 0.6915], ["H", "4e", 0.4205, 0.5835, 0.4383], ["H", "4e", 0.4255, 0.7082, 0.8505], ["P", "4e", 0.265, 0.6922, 0.5044], ["P", "4e", 0.4658, 0.5745, 0.184], ["O", "4e", 0.0086, 0.0584, 0.8084], ["O", "4e", 0.0674, 0.7002, 0.5778], ["O", "4e", 0.1278, 0.73, 0.3438], ["O", "4e", 0.2123, 0.6356, 0.1235], ["O", "4e", 0.293, 0.597, 0.4881], ["O", "4e", 0.3086, 0.0957, 0.3695], ["O", "4e", 0.3282, 0.4882, 0.1232], ["O", "4e", 0.3748, 0.1857, 0.6155], ["O", "4e", 0.3849, 0.0661, 0.1401], ["O", "4e", 0.4219, 0.2256, 0.8908]], "relaxed_in": "r²SCAN+U (U = 2.5 eV on Fe)", "starting_structure": "a calculated one from the Materials Project"}, "values": {"band_gap_eV": 1.85, "gap_type": "direct", "least_direct_gap_eV": 1.85, "sizes_of_the_largest_moments_within_atomic_spheres_μB": {"Fe": 4.07}}, "ground_state": {"method": "r²SCAN+U", "program": "dft", "energy_above_hull_meV_per_atom": 5, "band_gap_eV": 1.32, "magnetic_order": "antiferromagnetic"}, "run_times": {"this_property": ["HSE06 single point (156 atoms, 3 k-points, spin-polarised): 1.9 min on 32 vCPUs (AMD EPYC)."]}}